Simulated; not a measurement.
{"formula": "ZrVSe4", "space_group": "C2/m", "property": "magnetic ground state among collinear orders", "method": {"name": "r²SCAN+rVV10", "program": "dft", "known_error": "On metals of V to Ni other than oxides and halides in our tests, it told rightly whether a magnet has a net moment or is an antiferromagnet in 82 of 96, made strong magnets' net moments 14% too large on average, and gave moments to 13 of 22 that have no magnetic order. Its competing phases and elements may have used any of our builds. Put on one zero, their energies agreed within 0.13 meV per atom in nine of ten, but about one magnetic run in fifty ended in another state."}, "notes": ["The moments are spins alone, and a site's is that within a sphere whose radius is about 0.4 of its atom's shortest bond.", "A label such as Se1 counts that element's sites, in the structure's order.", "The polarisation is averaged over about 0.1 eV.", "Moments that are too large can reverse the polarisation's sign, as they do in iron.", "In our tests, without rVV10, r²SCAN made most magnetic metals' net moments too large, a few by over half. A weak moment can be several times too large, and even a large one may not be real.", "Without a U, r²SCAN+rVV10 can turn an insulating sulfide or selenide with moments into a metal, as r²SCAN did GaV₄S₈ in our tests, though most such metals had no gap in HSE06 either."], "caution": "Some of these results are doubtful; see the notes after them.", "values": {"magnetic_order": "ferromagnetic", "kind_of_order_is_decided_in_this_method": false, "net_moment_μB_per_formula_unit": 1.1, "magnetisation_T": 0.093, "site_moments_μB": {"Zr": 0.03, "V": 1.38, "Se1": -0.12, "Se2": -0.07}, "spin_polarisation_at_fermi_level_percent": 50, "list_of_orders": [{"order": "parallel spins", "energy_meV_per_magnetic_atom": 0}, {"order": "spins opposed in none of the V–V pairs at 3.62 Å, none at 6.25 Å and all at 7.10 Å", "energy_meV_per_magnetic_atom": 1.6}, {"order": "spins opposed in none of the V–V pairs at 3.62 Å, half at 6.25 Å and none at 7.10 Å", "energy_meV_per_magnetic_atom": 48}, {"order": "spins opposed in all of the V–V pairs at 3.62 Å, all at 6.25 Å and half at 7.10 Å", "energy_meV_per_magnetic_atom": 71}]}, "structure": {"cell": {"a": 13.745, "b": 3.616, "c": 6.25, "beta": 116.8}, "sites": [["Zr", "2a", 0, 0, 0], ["V", "2d", 0, 0.5, 0.5], ["Se", "4i", 0.124, 0, 0.7731], ["Se", "4i", 0.3702, 0, 0.693]], "relaxed_in": "r²SCAN+rVV10", "starting_structure": "a calculated one from the Alexandria database"}, "ground_state": {"method": "r²SCAN+rVV10", "program": "dft", "energy_above_hull_meV_per_atom": 78}, "notes_on_the_results": {"notes": ["By their coarse meshes of k-points, the list's energies can be several meV off.", "The magnetic order is undecided, since the lowest states are too close to rank with confidence. One of them has opposed spins and no net moment, and the values are for another.", "This is the lowest state found from 13 collinear starts. The list's distances and energies, per V, are from rougher runs with fewer k-points, on the structure relaxed from parallel spins. With the two compared states relaxed and with the full k-points, the best other state lies 2.4 meV per V higher. The list leaves out further states, from +74 up."]}}